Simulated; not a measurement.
{"title": "Selective deposition: binding and first reactions of Hf(MeCp)₂Me(OMe) [methoxo(methyl)bis(methylcyclopentadienyl)hafnium] on bare Pt(111)", "notation": "A star marks what is bound to the surface. MeCp is methylcyclopentadienyl, Me is methyl and OMe is methoxo.", "series": [{"series": "Selective deposition: Hf(MeCp)₂Me(OMe) [methoxo(methyl)bis(methylcyclopentadienyl)hafnium] on each surface", "what_changes": "the surface"}, {"series": "Selective deposition: each precursor on bare Pt(111)", "what_changes": "the precursor"}], "method": {"slab": "The slab was cut from the bulk crystal, with 4 atomic layers. The lowest 2 are held at the bulk's places. For this record DFT relaxed all but the 32 held atoms of the slab's 64 (Pt₆₄), in a periodic cell of 11.10 by 11.10 Å at 120° (1.07 nm²) that is 30 Å high.", "dft": "Plane-wave PAW DFT, with a cutoff of 570 eV (around which the plane waves fade out), a 3×3 mesh of k-points centred on Γ, Gaussian smearing of 0.2 eV and a dipole correction. Each gas is one molecule in a box, at the same cutoff. Structures were converged on r²SCAN+rVV10's own forces, to 0.03 eV/Å unless a doubt says otherwise, by our optimiser, in which a learned potential only chooses the next point. Each energy is then a single point with a search for lower electronic states, magnetic ones included. The values in optB88-vdW, rev-vdW-DF2 and RPBE are such single points on r²SCAN+rVV10's structures, and not those methods' own minima or saddles. RPBE has no dispersion term, so can put a state that dispersion binds, as it does a large adsorbed molecule, far too high.", "search_for_poses": "Poses of the whole molecule were proposed by the learned potential PET-MAD-S 1.6.0 and another learned potential, from 240 starts and by brief heating. DFT relaxed 7 of the lowest. The bound state is the lowest that stayed whole, of those and of the reactions' own starts, and a lower one may exist.", "search_for_reactions": "The sorts of reaction were chosen by rule, from the molecule's groups and the face's sites. Each was searched with the potential PET-MAD (PET-MAD-S 1.6, learned from r²SCAN without spin), with D3(BJ) added, from many docked starts at a few sites of each kind and from the lowest poses, by climbing from half-made bonds and by driving them. DFT followed the likeliest paths of the likeliest sorts, going by their tops and by how firmly their products are held. A product is its own path's, and a lower one may lie at another site. A saddle has a negative curvature in DFT, and was followed down on both sides. No barrier was searched for between the gas, the bound state and a path's own start. A lower path, or another reaction altogether, may exist.", "warnings": "The optimiser's points go through the program's interface for dynamics, which can warn of a trajectory's energy whenever the search jumps to an unrelated structure. A real change of electronic state at a given structure shows against its single point, and is then listed as a doubt.", "states": "All of these are r²SCAN+rVV10's, unless a key names another method. An atom's number is its place in the cell, and a bonded neighbour is any atom within about 1.3 times the sum of the covalent radii, which at a saddle can be a mere contact. Energies count from the surface before the step, with any arriving gas far away. An imaginary wavenumber is from DFT's curvature along a direction that the optimiser's model gave, so its size is a lower limit. Where a molecule has no bound empty level, its LUMO is a state of its box. A d band's centre is taken from 10 eV below the Fermi level to 5 eV above. The dipole is the whole cell's, and is positive where its positive end is on top. Positions are those of the molecule and the atoms that hold it, with the vacuum along +z."}, "known_errors": ["This method's transition states missed our check against measurements: r²SCAN+rVV10 put 18 of 19, mostly of small molecules on silicon and metals, lower against the gas than experiments do, and was off by 0.38 eV on average (76% of their mean size, or 3.7 decades in a rate at 250 °C), and rev-vdW-DF2 by 0.30 eV (59%). A second check judged r²SCAN+rVV10's mean errors by pass marks that we fixed beforehand. Its measurements are mostly of small molecules, and its desorptions mostly of weakly bound ones, near 200 K. The 55 free-energy barriers to desorption from metals were 22% off, mostly too high, which passes, but is no better than guessing one value for all (rev-vdW-DF2 was 30% off, mostly too low, and misses). Without Au and Ag r²SCAN+rVV10's error is 32%, which would miss. The 31 on bare oxides and graphite were 18% off, which passes (rev-vdW-DF2 was 29% off, and misses). The 20 prefactors of desorption were 1.5 decades off, mostly too high, which only just passes, but is no better than guessing one value for all. The 16 free-energy barriers to a first reaction on metals were 26% off, mostly too low, which misses (rev-vdW-DF2 was 26% off, mostly too low, and misses). The 14 free-energy barriers to a layer's decomposition on metals were 51% off, mostly too high, which misses, and is no better than guessing one value for all (rev-vdW-DF2 was 50% off, and misses). The worst was four times too high, in a perfect layer that left its fragments no free site, and 3 more layers gave no value. The 10 chances that a precursor reacts at a collision were 4.2 decades off, too high in 8, which misses, and is no better than guessing one value for all (rev-vdW-DF2 was 4.0 decades off, too high in 8, and misses). About half of those references are our estimates from the dose that saturates a face, whereas the calculation is for its best site. The 12 chances that H₂ or CH₄ reacts at a collision with a metal were 1.6 decades off, too high in 12, which passes (rev-vdW-DF2 was 1.0 decades off, too high in 10, and passes). The 43 full layers' densities were 27% off, which misses. On metals the outcome was right for 42 of 43 molecules that react on heating, and 18 of 27 that leave whole, which misses. Another 5 of its slowest cases hadn't ended. No rate was checked for a precursor of Mo, Ru or Hf, on a native oxide, or for any precursor on a layer.", "In r²SCAN+rVV10, 39 bound states moved by 0.02 eV on average (1% of the binding), and by 0.2 eV at most. The tops of 34 fastest reactions moved by 0.11 eV (11% of the barrier): four were lower by 0.1 to 0.5 eV, and three were higher, the worst by 0.8 and 1.2 eV. Once a slower reaction's top fell by 0.5 eV, which made it the fastest. Both searches share their potentials and their rules for sites, so they can miss the same path.", "Outside the rates, energies are electronic ones, extrapolated to no smearing, with no zero-point, thermal or entropy terms and no spin–orbit coupling. They hold for this slab and coverage, and the slab's size wasn't varied for this case.", "The face is one ideal slab, without steps, defects or impurities other than any that its description names, and it carries one such molecule in each cell.", "These are calculated steps on ideal slabs, and no forecast of whether or where a film grows, even where the methods agree. A rule that we built on such steps called 22 of 50 published cases of selective deposition rightly (44%), where always saying “no selectivity” gets 25."], "doubts": ["Some of these results are doubtful; see the notes after them."], "binding": {"value": {"quantity": "adsorption energy, which is negative where it binds. With its sign turned it's the barrier to desorption, if none lies in the way of adsorption", "eV": {"r²SCAN+rVV10": -2.12, "optB88-vdW": -1.9, "rev-vdW-DF2": -1.74, "RPBE": 0.0}, "agreement": "The slab's 3 methods with dispersion agree on the sign, and span 0.38 eV, or 18% of r²SCAN+rVV10's value."}, "relaxed_poses_above_the_lowest_in_r²SCAN+rVV10_eV": "0.00 (it reacted), 0.44 (it reacted), 1.34, 1.34, 1.36, 1.37, 1.39. These are the relaxations' own energies, before any search for a lower magnetic state.", "held_by": "1 bond between its C and the face's Pt", "shortest_distances_Å": {"its C to the face's Pt": 2.05}, "its_most_stretched_bond": "Hf–C, by 10%", "states": {"the surface alone": {"bonded_neighbours_Å": {"Pt57": "9 Pt at 2.78 to 2.79", "Pt58": "9 Pt at 2.78 to 2.79"}, "bader_charges_e": {"Pt57": -0.05, "Pt58": -0.05}, "work_function_eV": 5.82, "d_band_centres_from_the_fermi_level_eV": {"Pt57": -2.42, "Pt58": -2.42}, "dipole_e_Å": 0.0}, "the free molecule": {"bonded_neighbours_Å": {"Hf65": "O97 1.93, 11 C at 2.26 to 2.56", "H76": "C69 1.08", "C92": "H94 1.09, H95 1.09, H93 1.10, Hf65 2.26"}, "bader_charges_e": {"Hf65": 2.27, "H76": 0.04, "C92": -0.44}, "homo_lumo_gap_eV": {"r²SCAN+rVV10": 4.4}}, "the bound molecule": {"bonded_neighbours_Å": {"Pt57": "C92 2.05, 9 Pt at 2.79 to 2.87", "Pt58": "9 Pt at 2.76 to 2.81", "Hf65": "O97 1.93, H95 2.18, 11 C at 2.44 to 2.56", "H76": "C69 1.09", "C92": "H93 1.09, H94 1.09, H95 1.12, Pt57 2.05, Hf65 2.48"}, "bader_charges_e": {"Pt57": 0.09, "Pt58": -0.1, "Hf65": 2.28, "H76": 0.09, "C92": -0.26, "sum over the atoms from the gas": 0.49}, "work_function_eV": 3.52, "dipole_e_Å": 1.34}}, "vibrations": {"method": "r²SCAN+rVV10, harmonic, with imaginary wavenumbers written as negative", "moving_atoms": "C14H20HfO", "zero_point_energy_less_the_reactants_eV": 0.02, "wavenumbers_per_cm": [3232, 3225, 3218, 3204, 3204, 3198, 3125, 3118, 3090, 3090, 3065, 3051, 3049, 3037, 3031, 3023, 3001, 2983, 2960, 2770, 1517, 1515, 1491, 1489, 1486, 1479, 1471, 1469, 1459, 1433, 1430, 1408, 1407, 1402, 1397, 1393, 1369, 1365, 1337, 1263, 1261, 1254, 1250, 1184, 1169, 1139, 1084, 1079, 1068, 1061, 1061, 1051, 1046, 1045, 1036, 991, 984, 981, 948, 944, 930, 920, 886, 878, 871, 865, 846, 839, 829, 819, 812, 643, 639, 629, 627, 624, 616, 579, 485, 355, 338, 334, 329, 306, 304, 290, 278, 265, 246, 232, 203, 182, 164, 160, 128, 125, 117, 113, 111, 97, 69, 62, 55, 35, 27, 18, 12, 6]}, "positions_Å": "Pt57 -5.56 6.39 12.92; Pt58 -6.96 8.83 12.76; Hf65 -5.23 7.52 17.20; C66 -7.09 8.61 18.42; C67 -7.66 8.23 17.18; C68 -8.74 7.24 16.93; C69 -7.01 9.01 16.19; C70 -6.06 9.86 16.80; C71 -6.11 9.61 18.19; H72 -7.35 8.18 19.38; H73 -8.59 6.33 17.52; H74 -8.80 6.97 15.88; H75 -9.72 7.66 17.21; H76 -7.22 8.96 15.12; H77 -5.42 10.56 16.28; H78 -5.52 10.10 18.95; C79 -3.16 6.75 18.38; C80 -2.88 6.52 17.02; C81 -2.56 5.21 16.38; C82 -2.85 7.79 16.38; C83 -3.09 8.79 17.34; C84 -3.32 8.15 18.59; H85 -3.27 5.99 19.14; H86 -2.72 5.24 15.30; H87 -3.14 4.38 16.79; H88 -1.50 4.97 16.52; H89 -2.65 7.95 15.32; H90 -3.13 9.85 17.15; H91 -3.51 8.63 19.53; C92 -5.53 6.49 14.97; H93 -4.89 5.69 15.34; H94 -6.56 6.42 15.31; H95 -5.08 7.51 15.03; C96 -5.78 4.54 18.19; O97 -5.96 5.90 17.96; H98 -5.85 3.98 17.24; H99 -6.56 4.17 18.86; H100 -4.80 4.32 18.64"}, "reactions": [{"sort": "scission of its Hf–Me bond", "equation": "Hf(MeCp)₂Me(OMe) → Hf(MeCp)₂(OMe)* + Me*", "outcome": "All the structures that it had calculated, on any proposed path, were then linked to their near neighbours. The top that is given is the highest structure on the lowest such chain from the whole molecule to a product of this sort, perhaps at another site. That product lies at about -3.4 eV in r²SCAN+rVV10, but the products that are given are the first search's. Any doubts or notes on a saddle or a path are the first search's. The product has a lower form, which a learned potential found and DFT relaxed, and the way to it wasn't calculated. The reaction energy is that form's.", "doubts": ["Its top is the highest structure on the lowest way through all that DFT's search calculated, and may be no true saddle.", "Some of these results are doubtful; see the notes after them."], "values": [{"quantity": "barrier, from the bound molecule to the approximate top", "eV": {"r²SCAN+rVV10": 0.23, "optB88-vdW": 0.26, "rev-vdW-DF2": 0.32, "RPBE": 0.9}, "agreement": "The slab's 3 methods with dispersion span 0.09 eV, or 39% of r²SCAN+rVV10's value."}, {"quantity": "energy of the approximate top, from the reactants apart", "eV": {"r²SCAN+rVV10": -1.89, "optB88-vdW": -1.64, "rev-vdW-DF2": -1.41, "RPBE": 0.89}, "agreement": "The slab's 3 methods with dispersion agree on the sign, and span 0.48 eV, or 25% of r²SCAN+rVV10's value. RPBE, without dispersion, has the opposite sign to r²SCAN+rVV10."}, {"quantity": "reaction energy with all the products on the surface, from the reactants apart", "eV": {"r²SCAN+rVV10": -4.17, "optB88-vdW": -3.34, "rev-vdW-DF2": -3.37, "RPBE": -0.07}, "agreement": "The slab's 3 methods with dispersion agree on the sign, and span 0.83 eV, or 20% of r²SCAN+rVV10's value. RPBE, without dispersion, has the same sign as r²SCAN+rVV10."}], "notes": ["Where two minima follow each other on the path, the saddle between them wasn't located. They can differ in conformation or in bonding.", "In the potential, 6 of the 11 paths that were found reached the product with no saddle."], "states": [{"state": "the approximate top", "lengths_Å": {"Hf65–C92": 3.1, "Hf65–Pt60": 3.35, "C92–Pt57": 3.42}, "bonded_neighbours_Å": {"Pt57": "9 Pt at 2.76 to 2.80", "Pt60": "9 Pt at 2.76 to 2.94, Hf65 3.35", "Hf65": "O97 1.90, 10 C at 2.46 to 2.65, Pt60 3.35", "C92": "H94 1.09, H93 1.10, H95 1.10, Pt61 2.03"}, "bader_charges_e": {"Pt57": -0.08, "Pt60": -0.23, "Hf65": 2.27, "C92": -0.12}, "work_function_eV": 3.84, "dipole_e_Å": 1.16}, {"state": "the settled product", "bonded_neighbours_Å": {"Pt49": "C92 2.05, 9 Pt at 2.73 to 2.92", "Hf65": "O97 1.92, H85 2.19, C71 2.51, C70 2.52, C69 2.52, C66 2.53, C67 2.53, C79 2.66, Pt51 2.54, Pt63 2.77, Pt52 3.22", "C92": "H94 1.09, H95 1.09, H93 1.09, Pt49 2.05"}, "bader_charges_e": {"Pt49": 0.09, "Hf65": 2.22, "C92": -0.08}, "work_function_eV": 3.64, "dipole_e_Å": 1.28}], "positions_Å": {"the approximate top": "Pt57 5.54 6.43 12.77; Pt60 6.95 4.03 13.01; Pt61 8.32 6.45 12.91; Hf65 7.15 3.92 16.35; C66 5.30 3.96 17.97; C67 4.63 3.87 16.72; C68 3.82 2.73 16.24; C69 4.89 5.07 16.03; C70 5.62 5.95 16.89; C71 5.86 5.27 18.09; H72 5.30 3.20 18.74; H73 4.13 2.40 15.24; H74 2.76 3.02 16.16; H75 3.89 1.87 16.92; H76 4.52 5.33 15.04; H77 5.89 6.97 16.67; H78 6.38 5.67 18.94; C79 8.67 2.60 17.92; C80 9.51 2.80 16.80; C81 10.16 1.74 15.98; C82 9.71 4.19 16.68; C83 9.02 4.85 17.73; C84 8.39 3.85 18.51; H85 8.31 1.64 18.27; H86 10.87 1.17 16.59; H87 10.71 2.19 15.15; H88 9.44 1.03 15.56; H89 10.33 4.66 15.92; H90 9.01 5.92 17.92; H91 7.81 4.01 19.40; C92 8.18 6.48 14.94; H93 8.63 5.53 15.27; H94 7.13 6.58 15.19; H95 8.77 7.30 15.38; C96 6.60 0.74 16.03; O97 6.71 2.13 15.90; H98 7.30 0.24 15.34; H99 5.59 0.41 15.75; H100 6.82 0.42 17.05", "the settled product": "Pt49 11.08 6.41 12.97; Pt57 5.56 6.39 12.81; Pt58 4.16 8.75 12.97; Pt59 8.29 1.65 12.98; Pt60 6.92 4.04 12.79; Pt63 11.17 1.63 13.04; Hf65 12.96 1.85 15.15; C66 13.70 1.48 17.53; C67 14.87 1.37 16.74; C68 16.07 2.27 16.75; C69 14.72 0.22 15.92; C70 13.46 -0.37 16.20; C71 12.83 0.41 17.20; H72 13.50 2.27 18.24; H73 16.93 1.75 17.18; H74 15.89 3.16 17.34; H75 16.34 2.58 15.73; H76 15.44 -0.14 15.20; H77 13.09 -1.27 15.72; H78 11.87 0.22 17.65; C79 10.40 1.18 14.97; C80 9.02 1.80 15.01; C81 8.79 3.08 15.74; C82 8.06 0.73 14.96; C83 8.77 -0.56 14.95; C84 10.17 -0.30 14.98; H85 10.93 1.52 15.90; H86 9.49 3.86 15.41; H87 8.95 2.92 16.82; H88 7.78 3.46 15.59; H89 7.04 0.82 15.30; H90 8.31 -1.48 15.28; H91 10.90 -0.99 15.38; C92 10.91 6.45 15.01; H93 11.55 7.25 15.40; H94 11.22 5.48 15.40; H95 9.87 6.66 15.28; C96 13.77 4.75 16.25; O97 13.04 3.69 15.71; H98 14.71 4.87 15.70; H99 13.98 4.56 17.31; H100 13.20 5.68 16.17"}, "notes_on_the_results": {"doubts": ["At the saddle none of the step's own bonds is clearly forming or breaking: each is either well beyond a bond's length or little changed by the unstable mode, in which H93 moves most. So it's either a very loose saddle or that of another motion on the way, such as a group's turning. Values that rest on it are this path's, and a better path may lie lower.", "The program warned of the electronic state or energy of the surface before the step (unconfirmed nonmagnetic state).", "The program warned of the electronic state or energy of the path's start (unconfirmed nonmagnetic state).", "The program warned of the electronic state or energy of intermediate 1 (unconfirmed nonmagnetic state).", "The program warned of the electronic state or energy of the saddle (unconfirmed nonmagnetic state).", "The program warned of the electronic state or energy of intermediate 2 (unconfirmed nonmagnetic state).", "The program warned of the electronic state or energy of the path's end (unconfirmed nonmagnetic state).", "The program warned of the electronic state or energy of the approximate top (unconfirmed nonmagnetic state).", "The program warned of the electronic state or energy of the settled product (unconfirmed nonmagnetic state)."]}}, {"sort": "scission of one of its C–H bonds", "equation": "Hf(MeCp)₂Me(OMe) → C₁₄H₁₉HfO* + H*, by C–H scission", "reacting_bonds": {"where_the_path's_search_began": "at a C bonded to two C, one H and one Hf, with the molecule's H brought to a Pt atom bonded to nine Pt, and its C to a Pt atom bonded to nine Pt", "bonds_to_break": ["C69–H76"], "pairs_that_the_search_drew_together": ["H76–Pt62", "C69–Pt51"]}, "outcome": "One saddle was found on the path.", "doubts": ["Some of these results are doubtful; see the notes after them."], "values": [{"quantity": "barrier, from the bound molecule to the highest saddle", "eV": {"r²SCAN+rVV10": 0.78, "optB88-vdW": 1.04, "rev-vdW-DF2": 0.91, "RPBE": 1.52}, "agreement": "The slab's 3 methods with dispersion span 0.26 eV, or 33% of r²SCAN+rVV10's value."}, {"quantity": "energy of the highest saddle, from the reactants apart", "eV": {"r²SCAN+rVV10": -1.34, "optB88-vdW": -0.86, "rev-vdW-DF2": -0.83, "RPBE": 1.51}, "agreement": "The slab's 3 methods with dispersion agree on the sign, and span 0.51 eV, or 38% of r²SCAN+rVV10's value. RPBE, without dispersion, has the opposite sign to r²SCAN+rVV10."}, {"quantity": "reaction energy with all the products on the surface, from the reactants apart", "eV": {"r²SCAN+rVV10": -2.42, "optB88-vdW": -1.88, "rev-vdW-DF2": -1.81, "RPBE": 0.49}, "agreement": "The slab's 3 methods with dispersion agree on the sign, and span 0.61 eV, or 25% of r²SCAN+rVV10's value. RPBE, without dispersion, has the opposite sign to r²SCAN+rVV10."}], "states": [{"state": "the saddle", "is": "a saddle", "energy_eV": -1.34, "lengths_Å": {"C69–H76": 1.4, "H76–Pt62": 2.27, "C69–Pt51": 2.12}, "imaginary_wavenumber_per_cm": 826, "bonded_neighbours_Å": {"Pt51": "H76 1.67, C69 2.12, 9 Pt at 2.73 to 2.99", "Pt62": "9 Pt at 2.74 to 2.89", "C69": "H76 1.40, C70 1.43, C67 1.44, Pt51 2.12, Hf65 2.55", "H76": "C69 1.40, Pt51 1.67"}, "bader_charges_e": {"Pt51": 0.05, "Pt62": -0.12, "C69": -0.25, "H76": 0.09, "sum over the atoms from the gas": 0.46}, "work_function_eV": 3.35, "dipole_e_Å": 1.45, "other_bonds_since_the_reactants": "Pt63–C92 and Hf65–H95 formed"}, {"state": "the path's end", "is": "a minimum", "energy_eV": -2.42, "lengths_Å": {"C69–H76": 3.55, "H76–Pt62": 1.84, "C69–Pt51": 2.0}, "bonded_neighbours_Å": {"Pt51": "C69 2.00, 9 Pt at 2.77 to 2.99", "Pt62": "H76 1.84, 9 Pt at 2.76 to 2.86", "C69": "C70 1.43, C67 1.44, Pt51 2.00, Hf65 2.57", "H76": "Pt61 1.82, Pt62 1.84, Pt50 1.87"}, "bader_charges_e": {"Pt51": 0.1, "Pt62": -0.06, "C69": -0.2, "H76": -0.08, "sum over the atoms from the gas": 0.24}, "work_function_eV": 3.67, "dipole_e_Å": 1.25, "other_bonds_since_the_reactants": "Pt50–H76, Pt61–H76, Pt63–C92 and Hf65–H95 formed"}], "notes_on_the_results": {"doubts": ["The program warned of the electronic state or energy of the surface before the step (unconfirmed nonmagnetic state).", "The program warned of the electronic state or energy of the path's start (unconfirmed nonmagnetic state).", "The program warned of the electronic state or energy of the saddle (unconfirmed nonmagnetic state).", "The program warned of the electronic state or energy of the path's end (unconfirmed nonmagnetic state)."]}}], "other_sorts_that_were_searched": [{"sort": "scission of its Hf–OMe bond", "equation": "Hf(MeCp)₂Me(OMe) → Hf(MeCp)₂Me* + OMe*", "outcome": "The potential ranked it behind those above, so DFT didn't follow it."}], "rates": {"about": "Rates are by transition-state theory, from each named method's energies on r²SCAN+rVV10's structures, with a value for each temperature. The spread is the range of the methods' logarithms. rev-vdW-DF2 and optB88-vdW are close kin, so their agreement shows little. Gases are ideal, with their translation, rigid rotation, symmetry number and spin. Calculated vibrations are r²SCAN+rVV10's harmonic ones, of the whole molecule and of the surface's light atoms that it engages. A small imaginary one counts as real, and any under 50 cm⁻¹ is raised to that. Estimated vibrations come from a rule of ours, which turns a gas's rigid motions into soft vibrations and is fitted to calculated ones, so their prefactors are only typical ones. On 919 calculated states, most of them outside that fit, it misses the free energy's thermal part by 12% on average (about 13-fold in a rate at 280 °C), and by far more with bulky ligands, so it's shifted to match a like calculated state where there is one. Every site is taken to cover 0.2 nm², to match the calculated one, to ignore its neighbours and to trap each molecule that strikes it while it's empty. Desorption follows from that by detailed balance. “At once” marks a constant over kT/h, about 10¹³ s⁻¹, where this theory fails and no spread is given. A reaction's rate is how fast an unreacted site is converted for good, if that were its only reaction. A product can fall back until its by-product leaves, or until a further step uses it up, which is assumed to take a second. Only the time that a site spends unreacted is counted, so a rate can exceed that step's. An H atom that splits off an arriving molecule on a metal is assumed not to return. The rate includes the wait for a molecule, so it can't exceed the collisions, and methods that all reach that limit may still differ on the barrier. Tunnelling, other conformers and a weakly bound molecule's free gliding are left out, so the spread isn't the whole error. These are single steps on an ideal face, and not rates of growth.", "celsius": [150, 250, 350, 450], "gas_pressure_Pa": 10, "log10_collisions_with_a_site_per_second": [4.1, 4.1, 4.0, 4.0], "the_whole_molecule": {"vibrations": "calculated", "entropy_of_adsorption_J_per_mol_K_at_250_C_and_1_bar": -216, "desorption": {"log10_prefactor_per_second_at_250_C": 19.1, "arrhenius_activation_energy_eV_at_250_C": {"r²SCAN+rVV10": 2.04, "rev-vdW-DF2": 1.65, "optB88-vdW": 1.82}, "log10_rate_constant_per_second": {"r²SCAN+rVV10": [-5.1, -0.5, 2.6, 4.9], "rev-vdW-DF2": [-0.6, 3.2, 5.7, 7.6], "optB88-vdW": [-2.5, 1.6, 4.4, 6.4], "spread": [4.5, 3.7, 3.1, 2.7]}}, "log10_share_of_sites_taken_if_it_did_not_react": {"r²SCAN+rVV10": [0.0, 0.0, 0.0, -0.9], "rev-vdW-DF2": [0.0, -0.1, -1.7, -3.6], "optB88-vdW": [0.0, 0.0, -0.5, -2.4], "spread": [0.0, 0.1, 1.7, 2.7]}}, "reactions": [{"equation": "Hf(MeCp)₂Me(OMe) → Hf(MeCp)₂(OMe)* + Me*", "note": "An approximate top stands in for its transition state, so its rate is rough.", "vibrations": "calculated and estimated", "over_its_transition_state_from_the_bound_molecule": {"log10_prefactor_per_second_at_250_C": 13.1, "arrhenius_activation_energy_eV_at_250_C": {"r²SCAN+rVV10": 0.22, "rev-vdW-DF2": 0.32, "optB88-vdW": 0.25}, "log10_rate_constant_per_second": {"r²SCAN+rVV10": [10.4, 10.9, 11.3, 11.5], "rev-vdW-DF2": [9.3, 10.0, 10.5, 10.9], "optB88-vdW": [10.1, 10.6, 11.0, 11.3], "spread": [1.1, 0.9, 0.8, 0.6]}}, "log10_reverse_rate_constant_per_second": {"r²SCAN+rVV10": [-12.7, -7.4, -3.8, -1.2], "rev-vdW-DF2": [-8.8, -4.2, -1.2, 1.1], "optB88-vdW": [-5.8, -1.8, 0.9, 2.8], "spread": [6.9, 5.6, 4.7, 4.0]}, "log10_chance_that_a_colliding_molecule_reacts_before_it_leaves": {"r²SCAN+rVV10": [0.0, 0.0, 0.0, 0.0], "rev-vdW-DF2": [0.0, 0.0, 0.0, 0.0], "optB88-vdW": [0.0, 0.0, 0.0, 0.0], "spread": [0.0, 0.0, 0.0, 0.0]}, "log10_rate_per_site_per_second_if_it_were_the_only_reaction": {"r²SCAN+rVV10": [4.1, 4.1, 4.0, 4.0], "rev-vdW-DF2": [4.1, 4.1, 4.0, 4.0], "optB88-vdW": [4.1, 4.1, 4.0, 4.0], "spread": [0.0, 0.0, 0.0, 0.0]}}, {"equation": "Hf(MeCp)₂Me(OMe) → C₁₄H₁₉HfO* + H*, by C–H scission", "note": "By r²SCAN+rVV10 at 150 °C its H could return within a second, so its rate holds only if that H is carried off.", "vibrations": "calculated and estimated", "over_its_transition_state_from_the_bound_molecule": {"log10_prefactor_per_second_at_250_C": 13.1, "log10_rate_constant_per_second": {"r²SCAN+rVV10": [4.5, 6.2, 7.3, 8.1], "rev-vdW-DF2": [3.0, 4.9, 6.2, 7.2], "optB88-vdW": [1.4, 3.6, 5.1, 6.2], "spread": [3.1, 2.6, 2.2, 1.9]}}, "log10_rate_per_site_per_second_if_it_were_the_only_reaction": {"r²SCAN+rVV10": [4.0, 4.1, 4.0, 4.0], "rev-vdW-DF2": [2.9, 4.0, 3.9, 3.5], "optB88-vdW": [1.4, 3.5, 3.9, 3.6], "spread": [2.6, 0.6, 0.1, 0.5]}}]}, "notes_on_the_results": {"doubts": ["The program warned of the electronic state or energy of the surface alone (unconfirmed nonmagnetic state).", "The program warned of the electronic state or energy of the bound molecule (unconfirmed nonmagnetic state)."]}, "run_times": ["placing of the adsorbate's starts, by geometry alone: 7 s on 4 vCPUs (Intel Xeon).", "relaxations with a learned potential, and not DFT, 2 runs (100 atoms): 3 to 25 s each on one shared H100.", "anneals by molecular dynamics, and relaxations with a learned potential, and not DFT, 4 runs (100 atoms): 16 to 62 s each on one shared H100.", "search for poses with the learned potential PET-MAD-S 1.6.0 and D3 (100 atoms): 1,281 s on 16 vCPUs (AMD EPYC).", "r²SCAN+rVV10 relaxation, with the learned potential PET-MAD choosing the steps, 12 runs (64 to 100 atoms): 144 to 2,323 s each on 16 vCPUs (AMD EPYC, Intel Xeon).", "r²SCAN+rVV10 single point, with a search for lower electronic states, 13 runs (64 to 100 atoms): 2,320 to 6,999 s each on 16 vCPUs (AMD EPYC, Intel Xeon).", "r²SCAN+rVV10 relaxation of a molecule in the DFT code, with the learned potential PET-MAD choosing the steps (36 atoms): 129 s on 16 vCPUs (AMD EPYC).", "r²SCAN+rVV10 single point of a molecule in the DFT code, with a search for lower electronic states (36 atoms): 53 s on 16 vCPUs (AMD EPYC).", "search for the step's paths with the learned potential PET-MAD and D3(BJ), 3 runs (100 atoms): 2,039 to 5,487 s each on 32 vCPUs (AMD EPYC).", "r²SCAN+rVV10 search for saddles and their ends in the DFT code, with the learned potential PET-MAD choosing the steps, 3 runs (100 atoms): 6,163 to 49,194 s each on 32 vCPUs (Intel Xeon).", "a run of the DFT code that needed more memory, 3 runs (100 atoms): 606 to 947 s each on 16 vCPUs (AMD EPYC).", "r²SCAN+rVV10 single point, with a search for lower electronic states, 3 runs (100 atoms): 1,633 to 4,113 s each on 32 vCPUs (Intel Xeon).", "rev-vdW-DF2 single point, with a search for lower electronic states, 7 runs (64 to 100 atoms): 351 to 2,679 s each on 16 vCPUs (AMD EPYC, Intel Xeon).", "optB88-vdW single point, with a search for lower electronic states, 7 runs (64 to 100 atoms): 359 to 2,022 s each on 16 vCPUs (AMD EPYC, Intel Xeon).", "RPBE single point, with a search for lower electronic states, 7 runs (64 to 100 atoms): 391 to 1,533 s each on 16 vCPUs (AMD EPYC, Intel Xeon).", "rev-vdW-DF2 single point of a molecule in the DFT code, with a search for lower electronic states (36 atoms): 71 s on 16 vCPUs (Intel Xeon).", "optB88-vdW single point of a molecule in the DFT code, with a search for lower electronic states (36 atoms): 49 s on 16 vCPUs (Intel Xeon).", "RPBE single point of a molecule in the DFT code, with a search for lower electronic states (36 atoms): 17 s on 16 vCPUs (AMD EPYC).", "rev-vdW-DF2 single points on 4 structures in the DFT code, with a search for lower electronic states (100 atoms): 2,396 s on 16 vCPUs (AMD EPYC).", "optB88-vdW single points on 4 structures in the DFT code, with a search for lower electronic states (100 atoms): 2,111 s on 16 vCPUs (AMD EPYC).", "RPBE single points on 4 structures in the DFT code, with a search for lower electronic states (100 atoms): 8,372 s on 16 vCPUs (Intel Xeon).", "rev-vdW-DF2 single points on 3 structures in the DFT code, with a search for lower electronic states (100 atoms): 1,587 s on 16 vCPUs (AMD EPYC).", "optB88-vdW single points on 3 structures in the DFT code, with a search for lower electronic states (100 atoms): 1,445 s on 16 vCPUs (AMD EPYC).", "RPBE single points on 3 structures in the DFT code, with a search for lower electronic states (100 atoms): 4,462 s on 16 vCPUs (Intel Xeon).", "search for the lowest product with the learned potential PET-MAD and D3(BJ) (100 atoms): 554 s on 16 vCPUs (AMD EPYC).", "r²SCAN+rVV10 search near a path's top in the DFT code, with the learned potential PET-MAD choosing the steps (100 atoms): 1,306 s on 16 vCPUs (Intel Xeon).", "r²SCAN+rVV10 force constants by finite differences in the DFT code, 25 runs (36 to 100 atoms): 1,848 to 8,068 s each on 16 vCPUs (AMD EPYC, Intel Xeon)."]}